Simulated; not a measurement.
{"formula": "ScHfZr2N4", "space_group": "P2/m", "property": "relaxed structure and formation energy", "method": {"name": "r²SCAN", "program": "dft", "known_error": "On compounds other than oxides and halides in our tests, it missed measured formation enthalpies by 0.06 eV per atom and volumes by 1.6% on average. Its competing phases and elements may have used any of our builds. Put on one zero, their energies agreed within 0.13 meV per atom in nine of ten, but about one magnetic run in fifty ended in another state."}, "notes": ["A learned potential took the relaxation's first steps, and DFT finished it. No distortion of lower symmetry was looked for, except any that an order of spins or orbitals brings, so the crystal may be unstable against one.", "The values with spin–orbit coupling rest on a further run, with no atom moved. All the others leave it out.", "The hull is built from a list of measured and predicted phases of these elements, in the same method. Most of those were relaxed by a learned potential and then loosely by DFT, which in a few left the potential's cell as it was.", "In our tests the cohesive energies of 22 transition metals missed by 0.4 eV per atom on average, and a compound carries its elements' errors in proportion.", "The states at the Fermi level are averaged over about 0.1 eV.", "A label such as Zr1 counts that element's sites, in the structure's order.", "The formation energy is relative to hcp Sc (ferromagnetic in r²SCAN, unlike the real metal; the moments lower that metal by about 40 meV per Sc atom), hcp Hf, ω-Zr (lower in r²SCAN than its usual form) and N₂ molecules.", "Our list of phases has no other structure of this formula, so none was compared."], "structure": {"cell": {"a": 5.559, "b": 3.21, "c": 5.584, "beta": 109.36}, "sites": [["Sc", "1a", 0, 0, 0], ["Hf", "1e", 0.5, 0.5, 0], ["Zr", "1f", 0, 0.5, 0.5], ["Zr", "1g", 0.5, 0, 0.5], ["N", "2m", 0.2542, 0, 0.7584], ["N", "2n", 0.2504, 0.5, 0.2445]], "relaxed_in": "r²SCAN", "before_relaxation": {"source": "a calculated one from the Alexandria database", "space_group": "P2/m", "cell": {"a": 5.584, "b": 3.223, "c": 5.618, "beta": 109.25}, "sites": [["Sc", "1a", 0, 0, 0], ["Hf", "1e", 0.5, 0.5, 0], ["Zr", "1f", 0, 0.5, 0.5], ["Zr", "1g", 0.5, 0, 0.5], ["N", "2m", 0.2549, 0, 0.7608], ["N", "2n", 0.2507, 0.5, 0.2426]]}}, "values": {"formation_energy_eV_per_atom": -2.021, "energy_above_hull_meV_per_atom": 17, "cohesive_energy_eV_per_atom": 7.14, "band_gap_eV": 0.0, "states_at_fermi_level_per_eV_per_atom": 0.28, "unenhanced_sommerfeld_coefficient_mJ_per_K2_per_mol_of_atoms": 0.65, "density_g_per_cm3": 8.16, "volume_Å3_per_atom": 11.75, "magnetic_order": "none", "formation_energy_with_spin_orbit_eV_per_atom": -2.02, "band_gap_with_spin_orbit_eV": 0.0, "states_at_fermi_level_with_spin_orbit_per_eV_per_atom": 0.28, "dimensions_of_bonding": 3, "is_polar": false, "nearest_neighbours_Å": {"Hf–N": 2.25, "Sc–N": 2.25, "Zr–N": 2.29}, "neighbours": {"Sc": "6 N (2 at 2.25 and 4 at 2.26 Å), 4 Hf at 3.21 Å, 2 Sc at 3.21 Å and 6 Zr at 3.22 Å [ScN₆ octahedron]", "Hf": "6 N at 2.25 Å, 4 Sc at 3.21 Å, 2 Hf at 3.21 Å and 6 Zr at 3.22 Å [HfN₆ octahedron]", "Zr1": "6 N at 2.30 Å, 6 Zr at 3.21 Å, 4 Sc at 3.22 Å and 2 Hf at 3.22 Å [ZrN₆ octahedron]", "Zr2": "6 N at 2.29 Å, 6 Zr at 3.21 Å, 4 Hf at 3.22 Å and 2 Sc at 3.22 Å [ZrN₆ octahedron]", "N1": "2 Hf at 2.25 Å, 1 Sc at 2.25 Å and 3 Zr (1 at 2.29 and 2 at 2.30 Å)", "N2": "1 Hf at 2.25 Å, 2 Sc at 2.26 Å and 3 Zr (2 at 2.29 and 1 at 2.30 Å)"}, "lowest_mixture_of_other_formulas": [{"formula": "HfZrN2", "space_group": "P6_3/mmc", "share_of_atoms": 0.5, "formation_energy_eV_per_atom": -1.97, "structure_is_from": "Alexandria"}, {"formula": "ScZrN2", "space_group": "P4/mmm", "share_of_atoms": 0.5, "formation_energy_eV_per_atom": -2.106, "structure_is_from": "OQMD"}], "energy_above_that_mixture_meV_per_atom": 17}, "notes_on_the_results": {"notes": ["Through its 6 N, Sc shares edges with 2 Sc, 4 Hf and 6 Zr, and corners with 6 Zr. Through its 6 N, Hf shares edges with 4 Sc, 2 Hf and 6 Zr, and corners with 6 Zr. Through its 6 N, Zr1 shares edges with 4 Sc, 2 Hf and 6 Zr, and corners with 6 Hf. Through its 6 N, Zr2 shares edges with 2 Sc, 4 Hf and 6 Zr, and corners with 6 Sc.", "No lower state came from starting with parallel spins."]}, "run_times": {"relaxation_and_ground_state": ["The learned potential PET-MAD, first guess at the structure, which DFT may not use (8 atoms): 15 s on 4 vCPUs (AMD EPYC).", "r²SCAN single point, 4 runs (8 atoms): from 10 s (336 k-points, light settings) to 21 s (336 k-points, spin-polarised, light settings) on 4 vCPUs (AMD EPYC), summing to 60 s.", "r²SCAN single point (8 atoms, 972 k-points): 13 s on 16 vCPUs (AMD EPYC).", "r²SCAN relaxation, 2 runs (8 atoms): 9 s (384 k-points, 5 steps) and 17 s (972 k-points, 4 steps) on 16 vCPUs (AMD EPYC).", "r²SCAN single point with band energies (8 atoms, 432 k-points, bands at 562 k-points): 7 s on 16 vCPUs (AMD EPYC).", "r²SCAN single point with density of states (8 atoms, 250 k-points, 2,000-point k-mesh for the density of states): 12 s on 16 vCPUs (AMD EPYC).", "r²SCAN+SOC single point with density of states (8 atoms, 250 k-points, 2,000-point k-mesh for the density of states): 33 s on 16 vCPUs (AMD EPYC).", "Together these used 29 vCPU-minutes."]}}